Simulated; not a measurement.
{"formula": "Mg4Se3S", "space_group": "Pmn2_1", "property": "point defect", "of": {"defect": "interstitial H"}, "method": {"name": "DD-RSH-CAM supercell at one k-point, with the atoms held where r²SCAN+rVV10 left them after a search in PBEsol, and corrected for its size", "program": "VASP 6.6.1, with our DFT code for the band gap and the permittivities, and pydefect 0.10.1 for the correction", "known_error": "Hydrogen's levels were 0.13 eV from measured ones on average in eight semiconductors, though in wide gaps it came out deep where a shallow state is also seen."}, "notes": ["Charges from +1 to −1 were calculated, in a supercell of 48 atoms whose images lie 9.8 Å apart. There, at one mean-value k-point, away from Γ, VASP relaxed eleven defect structures with PBEsol, and then, with r²SCAN+rVV10, the best at each charge that the defect held. A relaxation stops, often at its first step in the second functional, once it is predicted to gain under 4 meV more in the first or 8 meV in the second, and that gain is counted. One that runs out of steps may have up to 50 meV left. The size correction (after Kumagai and Oba) uses a static permittivity of 6.4 to 7.0 by axis.", "Only its likeliest places were calculated, so a lower one may have been missed. Only the nearest neighbours are listed, so longer bonds may be left out.", "The remaining notes are on the crystal's structure and ground state.", "The gap in r²SCAN+rVV10 is typically 20 to 30% too narrow, by our tests."], "caution": "The crystal's structure or ground state is in some doubt; see the notes after the results.", "structure": {"cell": {"a": 8.323, "b": 7.207, "c": 6.699}, "sites": [["Mg", "2a", 0, 0.1541, 0], ["Mg", "2a", 0, 0.8302, 0.4823], ["Mg", "4b", 0.2429, 0.6712, 0.0006], ["Se", "2a", 0, 0.163, 0.6161], ["Se", "4b", 0.2492, 0.3322, 0.1167], ["S", "2a", 0, 0.8316, 0.1162]], "relaxed_in": "r²SCAN+rVV10", "starting_structure": "a calculated one from the Alexandria database"}, "values": {"host_band_gap_eV": 4.81, "stable_charges": [1, -1], "transition_levels": [{"charges": "+1/-1", "above_valence_band_eV": 2.78, "below_conduction_band_eV": 2.03}]}, "ground_state": {"method": "r²SCAN+rVV10", "program": "our DFT code", "energy_above_hull_meV_per_atom": 29, "magnetic_order": "none"}, "notes_on_the_results": {"notes": ["VASP then ran DD-RSH-CAM on three of the defect's structures and on the perfect cell, with the atoms held. Those are the states that were stable in r²SCAN or might become so, and the hybrid hasn't tested any other charge. The valence-band top is the perfect cell's highest level, moved by r²SCAN's step from its k-point to the true top, and the gap of 4.8 eV is DD-RSH-CAM's by our DFT code. DD-RSH-CAM's share of exact exchange falls from 100% at short range to 24% at long range, which is the inverse of the crystal's electronic permittivity, and is half way between at 0.4 Å.", "As the Fermi level rises through the gap, the defect's charge goes from +1 to −1. (+1/−1) lies 2.78 eV above the valence-band top and 2.03 eV below the conduction-band bottom. It takes more than one electron at once (negative U), and there the charge 0 lies 0.65 eV higher.", "Counting from the valence-band top, the study from r²SCAN+rVV10's energies, in HSE06's gap of 3.9 eV, has (+1/−1) at 2.07 eV. That puts (+1/−1) 1.79 eV below HSE06's conduction-band bottom.", "At a charge of +1, it has 1 Se at 1.50 Å, and one Mg atom has moved 1.1 Å away from it. At a charge of −1, it has 3 Mg at 2.01 Å.", "The remaining notes are on the crystal's structure and ground state.", "Learned potentials relaxed some other structures of this formula and put them higher, and DFT didn't calculate them, so one may still be lower."]}, "run_times": {"this_property": ["Our DFT code, r²SCAN DFPT permittivity and Born charges with their ground state (16 atoms, 24 k-points, further k-points of its own for the field's response): 23 s on 16 vCPUs (AMD EPYC).", "Our DFT code, RPA@r²SCAN dielectric matrix at one q-point with its ground state (16 atoms, 2 k-points, 1,676 empty bands, 150 eV screening cutoff): 72 s on 16 vCPUs (AMD EPYC).", "Our DFT code, DD-RSH-CAM single point (16 atoms, 3×3×3 k-mesh): 68 s on 16 vCPUs (AMD EPYC).", "Our DFT code, r²SCAN single point, 2 runs (16 atoms): 16 s (24 k-points) and 39 s (96 k-points) on 4 vCPUs (AMD EPYC).", "Our DFT code, r²SCAN single point with band energies (16 atoms, 24 k-points, bands at 72 k-points): 21 s on 16 vCPUs (AMD EPYC).", "Our DFT code, r²SCAN single point with band energies, 3 runs (16 atoms): from 16 s (24 k-points, bands at 5 k-points) to 25 s (54 k-points, bands at 4 k-points) on 4 vCPUs (AMD EPYC), summing to 60 s.", "Our DFT code, HSE06 single point (16 atoms, 3×3×3 k-mesh): 69 s on 16 vCPUs (AMD EPYC).", "Our DFT code, r²SCAN DFPT Γ-point phonons, permittivity and Born charges with their ground state (16 atoms, 24 k-points, further k-points of its own for the field's response): 83 s on 16 vCPUs (AMD EPYC).", "pydefect, finite-size charge corrections, 13 runs: 2 to 3 s each on 4 vCPUs, summing to 28 s.", "Its runs, timed or not, include those on the perfect crystal, and the semilocal search for the defect's structures."]}}